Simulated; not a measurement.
{"formula": "MoNiPt6", "space_group": "C2/m", "property": "Bader charges", "method": {"name": "r²SCAN, with Bader's analysis of the density", "program": "our DFT code", "known_error": "In our tests on over 100 crystals, our DFT code's and VASP's mean charges of an element differed by 0.01 e in the median, and by about 0.3 e at most, in perchlorates, where our DFT code's match a calculation with all the electrons."}, "notes": ["Sites are numbered by element in the order of the structure's list, and are given only where an element's atoms differ by 0.05 e or more.", "A Bader charge is not an oxidation state: in a salt it's usually smaller, and in an alloy it also counts how the atoms share the space.", "Our own script averages the atoms' charges, and gives any maximum of the density on a bond between two like atoms of a non-metal or metalloid to those atoms.", "Electrons between the atoms, as in an electride, count as an atom's unless the density has a maximum there.", "The values leave out spin–orbit coupling.", "The remaining notes are on the crystal's structure and ground state.", "A non-collinear magnetic order, of which none was calculated, may be lower.", "r²SCAN can give a metal moments that are too large, or that the real one lacks, and can choose the wrong order."], "caution": "The crystal's structure or ground state is in some doubt; see the notes after the results.", "structure": {"cell": {"a": 8.775, "b": 3.875, "c": 7.777, "beta": 116.64}, "sites": [["Mo", "2a", 0, 0, 0], ["Ni", "2c", 0, 0, 0.5], ["Pt", "4i", 0.2492, 0, 0.8735], ["Pt", "4i", 0.2531, 0, 0.3778], ["Pt", "4i", 0.4981, 0, 0.753]], "relaxed_in": "r²SCAN", "starting_structure": "a calculated one from the Alexandria database"}, "values": {"mean_charges_e": {"Mo": 1.32, "Ni": 0.51, "Pt": -0.31}, "charges_of_unlike_sites_e": {"Pt1": -0.35, "Pt2": -0.26, "Pt3": -0.31}, "mean_basin_volumes_Å3": {"Mo": 11.9, "Ni": 10.3, "Pt": 16.0}}, "ground_state": {"method": "r²SCAN", "program": "our DFT code", "energy_above_hull_meV_per_atom": 14, "magnetic_order": "ferromagnetic", "kind_of_order_is_decided_in_this_method": false}, "notes_on_the_results": {"notes": ["The remaining notes are on the crystal's structure and ground state.", "The magnetic order is undecided, since the lowest states are too close to rank with confidence."]}, "run_times": {"this_property": ["Our DFT code, r²SCAN single point with Bader charges (8 atoms, 1,152 k-points, spin-polarised): 2.1 min on 16 vCPUs (AMD EPYC)."]}}